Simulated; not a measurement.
{"formula": "MgNiCoF6", "space_group": "P-31c", "property": "phonon spectrum", "method": {"name": "harmonic phonons by finite displacements in r²SCAN+U", "program": "The DFT code for the forces and phonopy 4.13 for the interpolation, with our own scripts for the force constants and sums", "known_error": "In our tests of r²SCAN on magnetic insulators, mostly with a U, the highest optical frequency at Γ, without any longitudinal shift, was typically 1% from the measured one and at worst 35% (17 crystals), and the entropy, which lacks the spins' part, up to 22% too low (4)."}, "notes": ["The force constants are from frozen waves at 4 distinct wavevectors, on a superlattice that is at least 10 Å across.", "The LO–TO splitting is from Born charges and ε∞ found by perturbation theory with PBEsol+U, on the crystal as relaxed in PBEsol+U, with a U of 3.32 eV on Co and 6.2 eV on Ni, so the longitudinal modes and the highest frequency are less sure than the rest.", "The optical frequencies at Γ are without the shift of the longitudinal modes.", "The sums over the modes are given whether or not the crystal survives to each temperature, and leave out anharmonicity, thermal expansion and the spins' part.", "The forces are those of its calculated ferrimagnetic order at 0 K.", "An instability between the calculated wavevectors could be missed, as could a weak one to a uniform strain.", "The Debye temperature is that of a Debye spectrum with the same mean frequency, and can lie far from the usual one, which rests on the sound waves.", "The dispersion's lines are in the reciprocal axes of the conventional cell, and run from Γ up to the wave that doubles the primitive cell. A point with * is interpolated, which is least sure for the lowest branches, and can make a real mode imaginary. At ζ = 0 the longitudinal modes have their shift for that direction.", "The remaining notes are on the crystal's structure and ground state.", "In our tests on five chlorides and bromides, the gap in r²SCAN with a U was up to 1.5 eV too narrow. We have tested no fluoride, whose gap may be several eV too narrow.", "r²SCAN+U can choose the wrong magnetic order, or give one to a crystal that really has none."], "values": {"has_imaginary_modes": false, "highest_frequency_cm-1": 563, "optical_frequencies_at_gamma_cm-1": [108, 126, 126, 145, 145, 151, 174, 182, 199, 199, 203, 203, 207, 241, 241, 250, 250, 259, 259, 278, 298, 301, 303, 303, 307, 311, 311, 316, 316, 331, 331, 337, 337, 359, 364, 366, 366, 385, 397, 397, 409, 409, 410, 418, 457, 457, 473, 473, 492, 497, 545], "highest_longitudinal_frequency_at_gamma_cm-1": 563, "frequencies_at_zone_boundary_cm-1": {"A": [73, 73, 73, 73, 97, 97, 141, 141, 177, 177, 177, 177, 221, 221, 228, 228, 228, 228, 251, 251, 251, 251, 277, 277, 309, 309, 309, 309, 311, 311, 325, 325, 325, 325, 347, 347, 347, 347, 366, 366, 401, 401, 405, 405, 405, 405, 465, 465, 465, 465, 495, 495, 547, 547], "M": [90, 115, 117, 126, 129, 140, 143, 146, 158, 166, 168, 176, 187, 189, 199, 202, 208, 219, 221, 230, 257, 265, 266, 271, 288, 291, 295, 307, 308, 316, 322, 333, 336, 344, 358, 361, 361, 363, 378, 379, 403, 406, 409, 410, 440, 441, 441, 460, 464, 466, 472, 502, 503, 551], "L": [103, 103, 123, 123, 129, 129, 150, 150, 163, 163, 173, 173, 180, 180, 193, 193, 213, 213, 238, 238, 258, 258, 270, 270, 300, 300, 304, 304, 313, 313, 322, 322, 328, 328, 356, 356, 366, 366, 378, 378, 395, 395, 426, 426, 436, 436, 447, 447, 466, 466, 484, 484, 531, 531]}, "dispersion_cm-1": {"(ζ, 0, 0)": {"ζ = 0": [0, 0, 0, 108, 126, 126, 145, 145, 151, 174, 182, 199, 199, 203, 204, 207, 241, 243, 250, 259, 259, 266, 278, 298, 301, 303, 303, 307, 311, 311, 316, 316, 331, 331, 337, 342, 359, 364, 366, 367, 385, 397, 397, 409, 410, 418, 457, 457, 461, 473, 492, 497, 545, 563], "ζ = 1/4*": [65, 70, 106, 118, 121, 122, 138, 151, 153, 170, 183, 191, 193, 201, 201, 206, 209, 221, 236, 245, 261, 269, 278, 280, 293, 297, 307, 313, 314, 315, 316, 322, 328, 337, 340, 349, 353, 364, 371, 385, 397, 399, 409, 413, 421, 428, 451, 461, 463, 470, 485, 497, 521, 558], "ζ = 1/2": [90, 115, 117, 126, 129, 140, 143, 146, 158, 166, 168, 176, 187, 189, 199, 202, 208, 219, 221, 230, 257, 265, 266, 271, 288, 291, 295, 307, 308, 316, 322, 333, 336, 344, 358, 361, 361, 363, 378, 379, 403, 406, 409, 410, 440, 441, 441, 460, 464, 466, 472, 502, 503, 551]}, "(ζ, ζ, 0)": {"ζ = 0": [0, 0, 0, 108, 126, 126, 145, 145, 151, 174, 182, 199, 199, 203, 204, 207, 241, 243, 250, 259, 259, 266, 278, 298, 301, 303, 303, 307, 311, 311, 316, 316, 331, 331, 337, 342, 359, 364, 366, 367, 385, 397, 397, 409, 410, 418, 457, 457, 461, 473, 492, 497, 545, 563], "ζ = 1/3*": [107, 107, 120, 125, 127, 127, 146, 146, 159, 165, 165, 176, 181, 199, 199, 204, 213, 213, 219, 219, 264, 264, 279, 283, 287, 287, 290, 296, 310, 310, 326, 332, 332, 351, 351, 352, 367, 367, 382, 394, 401, 401, 402, 423, 423, 441, 456, 456, 460, 460, 493, 493, 502, 547], "ζ = 1/2": [90, 115, 117, 126, 129, 140, 143, 146, 158, 166, 168, 176, 187, 189, 199, 202, 208, 219, 221, 230, 257, 265, 266, 271, 288, 291, 295, 307, 308, 316, 322, 333, 336, 344, 358, 361, 361, 363, 378, 379, 403, 406, 409, 410, 440, 441, 441, 460, 464, 466, 472, 502, 503, 551]}, "(0, 0, ζ)": {"ζ = 0": [0, 0, 0, 108, 126, 126, 145, 145, 154, 174, 199, 199, 203, 203, 207, 207, 241, 241, 250, 250, 259, 259, 278, 299, 301, 303, 303, 307, 311, 311, 316, 316, 331, 331, 337, 337, 359, 366, 366, 378, 385, 397, 397, 409, 409, 410, 457, 457, 473, 473, 492, 497, 542, 545], "ζ = 1/4*": [37, 37, 52, 105, 105, 112, 149, 154, 160, 160, 192, 192, 212, 212, 212, 219, 242, 242, 247, 247, 257, 257, 274, 289, 305, 305, 306, 311, 314, 314, 316, 316, 330, 330, 339, 339, 359, 359, 361, 372, 392, 400, 400, 408, 408, 408, 459, 459, 471, 471, 493, 496, 544, 547], "ζ = 1/2": [73, 73, 73, 73, 97, 97, 141, 141, 177, 177, 177, 177, 221, 221, 228, 228, 228, 228, 251, 251, 251, 251, 277, 277, 309, 309, 309, 309, 311, 311, 325, 325, 325, 325, 347, 347, 347, 347, 366, 366, 401, 401, 405, 405, 405, 405, 465, 465, 465, 465, 495, 495, 547, 547]}}, "density_of_states": {"bin_width_cm-1": 40, "percent_of_modes": [0, 1, 6, 9, 11, 9, 7, 13, 12, 9, 8, 9, 4, 3, 0]}, "mean_frequency_cm-1": 298, "mean_frequency_by_element_cm-1": {"Mg": 352, "Ni": 224, "Co": 223, "F": 313}, "debye_temperature_of_the_mean_frequency_K": 571, "widest_gap_cm-1": 0, "zero_point_energy_meV_per_atom": 55.4, "vibrational_free_energy_meV_per_atom": {"50 K": 55, "100 K": 54, "200 K": 45, "298 K": 28, "600 K": -64, "1000 K": -243}, "vibrational_entropy_J_per_K_mol_atoms": {"50 K": 0.9, "100 K": 4.3, "200 K": 13.2, "298 K": 20.8, "600 K": 36.5, "1000 K": 48.9}, "isochoric_heat_capacity_J_per_K_mol_atoms": {"50 K": 2.4, "100 K": 8.4, "200 K": 17.1, "298 K": 20.7, "600 K": 23.8, "1000 K": 24.5}, "isochoric_specific_heat_at_298_K_J_per_g_K": 0.729, "mean_on_site_force_constant_N_per_m": {"Mg": 203, "Ni": 204, "Co": 222, "F": 124}, "rms_displacement_along_one_axis_at_298_K_Å": {"Mg": 0.079, "Ni": 0.071, "Co": 0.079, "F": 0.091}, "rms_displacement_along_one_axis_at_0_K_Å": {"Mg": 0.05, "Ni": 0.04, "Co": 0.042, "F": 0.059}, "rms_displacement_by_axis_at_298_K_Å": {"Mg": {"c": 0.088, "perpendicular to c": 0.074}, "Ni": {"c": 0.07, "perpendicular to c": 0.071}, "Co": {"c": 0.093, "perpendicular to c": 0.071}, "F": {"c": 0.094, "perpendicular to c": 0.089}}}, "structure": {"cell": {"a": 5.116, "c": 8.71}, "sites": [["Mg", "2c", "1/3", "2/3", 0.25], ["Ni", "2b", 0, 0, 0], ["Co", "2d", "2/3", "1/3", 0.25], ["F", "12i", 0.0091, 0.3363, 0.1285]], "relaxed_in": "r²SCAN+U (U = 2.4 eV on Ni and 2.3 eV on Co)", "starting_structure": "a calculated one from the Alexandria database"}, "ground_state": {"method": "r²SCAN+U", "program": "dft", "energy_above_hull_meV_per_atom": 40, "magnetic_order": "ferrimagnetic"}, "notes_on_the_results": {"notes": ["The zone's boundary is listed only where a wave doubles the cell. The softest mode there has 46% of its kinetic energy on F, 25% on Co and 21% on Ni, and moves the atoms mostly perpendicular to c.", "The spectrum has no gap wider than 6 cm⁻¹."]}, "run_times": {"this_property": ["r²SCAN+U single point (18 atoms, 96 k-points, spin-polarised): 31 s on 4 vCPUs (AMD EPYC).", "r²SCAN+U single point, 47 runs (spin-polarised): from 23 s (18 atoms, 96 k-points) to 63 s (36 atoms, 48 k-points) on 16 vCPUs (AMD EPYC), summing to 36 min.", "PBEsol+U single point, 5 runs (18 atoms, spin-polarised): from 7 s (48 k-points, light settings) to 25 s (320 k-points) on 4 vCPUs (AMD EPYC), summing to 59 s.", "PBEsol+U search for the lowest filling of the orbitals, 2 runs (18 atoms, 18 k-points, spin-polarised, light settings): 6 to 92 s each on 4 vCPUs (AMD EPYC).", "PBEsol+U relaxation (18 atoms, 48 k-points, spin-polarised, 4 steps): 15 s on 4 vCPUs (AMD EPYC).", "PBEsol+U single point with band energies, 2 runs (18 atoms, 320 k-points, spin-polarised): 11 s (bands at 21 k-points) and 15 s (bands at 51 k-points) on 16 vCPUs (AMD EPYC).", "PBEsol+U DFPT permittivity and Born charges with their ground state (18 atoms, 48 k-points, further k-points of its own for the field's response, spin-polarised): 56 s on 16 vCPUs (AMD EPYC).", "phonopy, phonon spectrum and thermal properties from given force constants (18 atoms): 7 s on 4 vCPUs (AMD EPYC).", "phonopy, phonon density of states from given force constants (18 atoms): 4 s on 4 vCPUs (AMD EPYC).", "phonopy, phonon dispersion from given force constants (18 atoms): 2 s on 4 vCPUs (AMD EPYC).", "Together these used 10 vCPU-hours."]}}